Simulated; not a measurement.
{"formula": "Be2TeSe", "space_group": "I-42d", "property": "point defect", "of": {"defect": "Li on Be's site"}, "method": {"name": "HSE06 supercell at one k-point, with the atoms held where r²SCAN left them after a search in PBEsol, and corrected for its size", "program": "VASP 6.6.1, with our DFT code for the band gap and the permittivities, and pydefect 0.10.1 for the correction", "known_error": "Only two deep acceptors' levels were checked, which were 0.06 and 0.13 eV deeper than measured; it binds localised holes less deeply than our study in r²SCAN, by up to 2 eV in the widest gaps."}, "notes": ["Charges from +1 to −1 were calculated, in a supercell of 48 atoms whose images lie 10.1 Å apart. There, at one mean-value k-point, away from Γ, VASP relaxed eight defect structures with PBEsol, and then, with r²SCAN, the best at each charge that the defect held. A relaxation stops, often at its first step in the second functional, once it is predicted to gain under 4 meV more in the first or 8 meV in the second, and that gain is counted. One that runs out of steps may have up to 50 meV left. The size correction (after Kumagai and Oba) uses a static permittivity of 8.0.", "Only the nearest neighbours are listed, so longer bonds may be left out.", "The remaining notes are on the crystal's structure and ground state.", "The gap in r²SCAN is typically 20 to 30% too narrow, by our tests.", "With spin–orbit coupling a gap in r²SCAN is usually too narrow, so it needn't be nearer the real one than the gap without."], "caution": "Some of these results are doubtful; see the notes after them.", "structure": {"cell": {"a": 5.412, "c": 10.811}, "sites": [["Be", "8d", 0.2779, 0.25, 0.125], ["Te", "4a", 0, 0, 0], ["Se", "4b", 0, 0, 0.5]], "relaxed_in": "r²SCAN", "starting_structure": "a calculated one from the Alexandria database"}, "values": {"host_band_gap_eV": 2.95, "stable_charges": [0, -1], "further_charges_may_be_stable": true, "transition_levels": [{"charges": "0/-1", "above_valence_band_eV": null, "below_conduction_band_eV": null}]}, "ground_state": {"method": "r²SCAN", "program": "our DFT code", "energy_above_hull_meV_per_atom": 28, "magnetic_order": "none"}, "notes_on_the_results": {"notes": ["VASP then ran HSE06 on two of the defect's structures and on the perfect cell, with the atoms held. Those are the states that were stable in r²SCAN or might become so, and the hybrid hasn't tested any other charge. The valence-band top is the perfect cell's highest level, moved by r²SCAN's step from its k-point to the true top, and the gap of 3.0 eV is HSE06's by our DFT code. These values leave out spin–orbit coupling, which narrows the ground state's gap by 0.19 eV.", "As the Fermi level rises through the gap, the defect's charge goes from 0 to −1. (0/−1) isn't settled: at a charge of 0, the study in r²SCAN, with self-interaction taken out, traps its hole, and the hybrid binds it less than that study does, and by under 0.6 eV if at all, on a structure from that study. It isn't known whether the defect can turn positive.", "Counting from the valence-band top, the study from r²SCAN's energies, in the same gap, has (0/−1) at 0.49 eV. That study's energy at a charge of 0 isn't plain r²SCAN's, whose self-interaction tends to spread a carrier. The trapped hole's energy is taken from its orbital, as calculated in the same structure without that carrier.", "At a charge of −1, it has 2 Se at 2.40 Å and 2 Te at 2.59 Å, where Be had 2 Se at 2.26 Å and 2 Te at 2.43 Å.", "With self-interaction taken out, the study in r²SCAN traps a hole 0.49 eV from the valence-band top, at a charge of 0. Methods can differ by half an eV or more on such a carrier, even on one structure.", "These further numbers aren't settled. A state at a charge of 0 isn't counted, since a carrier is bound less than in r²SCAN with its self-interaction taken out. If it is counted, then by HSE06's own states, at 0 and −1, (0/−1) lies 0.22 eV above the valence-band top. The energy of so spread a hole depends on the cell. At its one k-point, the perfect crystal's highest filled level lies 0.22 eV below the valence-band top, and the hole gains up to 0.14 eV by exchange with itself.", "No starting structure put a second hole into the first one's distortion, so a state with two may lie lower than any here, which would deepen its level or add one.", "HSE06 often makes so wide a gap too narrow, by a few tenths of an eV or, in the widest, by over 2 eV, so levels may lie further from one edge or both than is given, and one just inside the true gap may be missed."]}, "run_times": {"this_property": ["Our DFT code, r²SCAN single point (8 atoms, 75 k-points): 6 s on 4 vCPUs (Intel Xeon Platinum 8375C).", "Our DFT code, HSE06 single point with band energies (8 atoms, 75 k-points, bands at 1 k-point): 41 s on 16 vCPUs (AMD EPYC).", "Our DFT code, r²SCAN single point with band energies (8 atoms, 147 k-points, bands at 4 k-points): 9 s on 4 vCPUs (AMD EPYC).", "Our DFT code, r²SCAN DFPT Γ-point phonons, permittivity and Born charges with their ground state (8 atoms, 5×5×5 k-mesh, further k-points of its own for the field's response): 16 s on 16 vCPUs (AMD EPYC).", "pydefect, finite-size charge corrections, 12 runs: 2 to 4 s each on 4 vCPUs (AMD EPYC), summing to 31 s.", "Its runs, timed or not, include those on the perfect crystal, and the semilocal search for the defect's structures."]}}